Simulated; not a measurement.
{"formula": "Ca2AgSi3", "space_group": "Fmmm", "property": "phonon-limited electrical resistivity", "method": {"name": "Harmonic phonons and their coupling to the electrons by linear response in r²SCAN, without spin–orbit coupling, and then the Boltzmann equation, whose result our own script scales to the converged plasma energy", "program": "dft", "known_error": "In our tests it gave 0.35 to 1.6 times the measured resistivities of 37 compounds, and typically 0.85 times."}, "notes": ["The mesh of phonons stands for a supercell 14 Å wide. The electrons' smearing of 0.4 eV, with which the phonons were calculated, can hide a weak charge-density wave. For the sums over the Fermi surface, the phonons and their coupling were interpolated onto a much denser mesh.", "The resistivity that is given without an axis is the inverse of the conductivity's mean over directions, the mean free path is a mean too, and the plasma energy a root mean square.", "In our tests on 20 superconductors, λ in r²SCAN was typically 1.5 times the value inferred from experiment."], "structure": {"cell": {"a": 8.295, "b": 8.657, "c": 14.351}, "sites": [["Ca", "8f", 0.25, 0.25, 0.25], ["Ca", "8h", 0, 0.2473, 0], ["Ag", "8i", 0, 0, 0.3334], ["Si", "8i", 0, 0, 0.162], ["Si", "16n", 0.2441, 0, 0.081]], "relaxed_in": "r²SCAN", "starting_structure": "a measured one from the Crystallography Open Database"}, "values": {"resistivity_300K_microohm_cm": 46, "resistivity_by_axis_300K_microohm_cm": {"a": 31, "b": 74, "c": 54}, "resistivity_rise_300K_percent_per_K": 0.38, "resistivity_77K_microohm_cm": 6.3, "resistivity_of_8nm_wire_along_best_of_three_axes_300K_microohm_cm": 84, "current_weighted_mean_free_path_300K_nm": 15, "drude_lifetime_300K_fs": 28, "electronic_thermal_conductivity_by_wiedemann_franz_300K_W_per_m_K": 16, "plasma_energy_eV": 1.9, "plasma_energy_by_axis_eV": {"a": 2.4, "b": 1.6, "c": 1.8}, "root_mean_square_fermi_speed_1e6_m_per_s": 0.49, "states_of_both_spins_at_fermi_level_per_eV_per_atom": 0.13, "electron_phonon_coupling_lambda": 0.14, "transport_electron_phonon_coupling": 0.16, "phonon_energy_below_which_half_of_the_transport_coupling_lies_meV": 18, "phonon_energy_below_which_half_of_the_resistivity_at_77K_lies_meV": 16}, "ground_state": {"method": "r²SCAN", "program": "dft", "energy_above_hull_meV_per_atom": 0, "magnetic_order": "none"}, "notes_on_the_results": {"notes": ["In μΩ cm, the resistivity is 1207 times the transport coupling, λ_tr, over the square of the plasma energy in eV, times 0.92 for how fully 300 K excites the phonons, and times 0.98 for the rest: the current favours the states that scatter least, and the bands change within kT of the Fermi level. The rise with temperature and the value at 77 K are by Ziman's formula, which at 77 K lay 10 to 80% above the full Boltzmann equation in our tests.", "The wire is a square one along a, the best of three directions at right angles, whose walls scatter every electron diffusely. Wires in other directions may differ: in our two tests on cubic metals, they gave up to 7% more in NiAl, and about twice as much in ReO₃.", "The mean free path isn't scaled to the converged plasma energy, and its convergence with the mesh for the Fermi surface wasn't checked. With an eighth of the points on the mesh for the Fermi surface, the resistivity comes out 7% higher, and changes by up to 7% along single directions, and the wire's differs by 6%. That is usually mostly the coarser mesh's own error, and no error bar. The full mesh's density of states is within 3% of the converged one. The phonons' own mesh wasn't refined. The phonons were calculated directly at none of the wavevectors that would double the primitive cell, so an instability there could be missed."]}, "run_times": {"this_property": ["r²SCAN single point (12 atoms, 36 k-points): 9 s on 4 vCPUs (Intel Xeon Platinum 8488C).", "r²SCAN single point (12 atoms, 360 k-points): 8 s on 16 vCPUs (AMD EPYC).", "r²SCAN relaxation (12 atoms, 147 k-points, 3 steps): 5 s on 16 vCPUs (AMD EPYC).", "r²SCAN DFPT electron–phonon coupling with its ground state, Boltzmann resistivity and Eliashberg equations (12 atoms, 72 k-points, 9-point q-mesh, 1,944-point fine k- and q-mesh): 45 min on 60 vCPUs (AMD EPYC).", "Together these used 45 vCPU-hours."]}}